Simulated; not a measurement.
{"formula": "Ba3Mn2NbO9", "space_group": "C2/m", "property": "orbital make-up of the electronic states", "method": {"name": "r²SCAN+U (U = 1.7 eV on Mn), with Löwdin's projections of the states", "program": "our DFT code", "known_error": "In our tests on eleven compounds of Cr to Ni, VASP's U, which acts on other orbitals than our DFT code's, gave the d states 1 to 9 points more of the valence edge, in one made the lowest empty state another band's, and moved the d states' centre up by up to 0.4 eV and the anion's p down by up to 0.6 in the five where those were compared, while another choice of orbitals often changes a share by 10 to 60% of itself."}, "notes": ["Our DFT code projects the states on free atoms' orbitals, made orthogonal by Löwdin's method, and our own script averages over energy, so counts and shares are approximate.", "A shell's centre is the mean energy of the middle 80% of its filled states, over all its element's atoms, and its marks are the means around their 10% and 90% points. Its count includes its share of the bonds, so a formally empty shell has one too.", "What a shell has below the lowest energy that is counted, as in the 2s bands of N, O and F, is left out, so its count can be short.", "Energies are from the valence-band top, and states are counted down to −12 eV, or −17 for Ba 5p. A shell may have gaps between its marks, so its centre is a mean and needn't be a level. Weight in a distant band can pull a mark far out, and the centre too.", "The U lowers the filled states of the shell that it acts on and raises the empty ones, so these figures depend on its size.", "The shares of the highest filled and the lowest empty state are means over any states that are degenerate with them. Those within 0.3 eV can differ, since a flatter band nearby can outweigh that state.", "The rest of the states lies in shells that aren't named, such as most elements' outer s, or in no orbital, as between the atoms. Most metals' empty p shells aren't projected on, so their neighbours' counts and shares take in part of that weight.", "The empty d shell of Ba is projected on for the shares, and not for the counts.", "The d shell of Ba is wide enough to take in part of the neighbours' states, so its weight in the filled states can be too high.", "These states are calculated without spin–orbit coupling, which would split Ba 5p.", "The remaining notes are on the crystal's structure and ground state.", "In our tests on oxides, the gap in r²SCAN with a U missed measured ones by 0.5 eV on average, and was about as often too wide as too narrow.", "r²SCAN+U can choose the wrong magnetic order, or give one to a crystal that really has none."], "caution": "The crystal's structure or ground state is in some doubt; see the notes after the results.", "values": {"filled_shells": {"Ba 5p": {"electrons_per_atom": 5.9, "centre_eV": -10.64, "lower_mark_eV": -11.0, "upper_mark_eV": -8.7}, "Mn 3d": {"electrons_per_atom": 4.9, "centre_eV": -4.1, "lower_mark_eV": -5.4, "upper_mark_eV": -1.2}, "Nb 4d": {"electrons_per_atom": 2.6, "centre_eV": -4.2, "lower_mark_eV": -6.5, "upper_mark_eV": -2.8}, "O 2p": {"electrons_per_atom": 5.1, "centre_eV": -2.69, "lower_mark_eV": -5.2, "upper_mark_eV": -1.1}}, "shares_within_0.3_eV_of_the_valence_band_top_percent": {"O 2p": 53, "Mn 3d": 40, "Nb 4d": 1, "the rest": 6}, "shares_within_0.3_eV_of_the_conduction_band_bottom_percent": {"Mn 3d": 51, "O 2p": 38, "Nb 4d": 4, "the rest": 7}, "shares_of_the_highest_filled_state_percent": {"O 2p": 55, "Mn 3d": 39, "the rest": 5}, "shares_of_the_lowest_empty_state_percent": {"Mn 3d": 66, "O 2p": 18, "Nb 4d": 7, "Ba 5d": 1, "the rest": 8}}, "structure": {"cell": {"a": 9.976, "b": 5.574, "c": 6.956, "beta": 92.64}, "sites": [["Ba", "2a", 0, 0, 0], ["Ba", "4i", 0.3325, 0, 0.6735], ["Mn", "4i", 0.3348, 0, 0.1582], ["Nb", "2c", 0, 0, 0.5], ["O", "2b", 0, 0.5, 0], ["O", "4e", 0.25, 0.25, 0], ["O", "4i", 0.1588, 0, 0.3417], ["O", "8j", 0.0852, 0.2549, 0.6701]], "relaxed_in": "r²SCAN+U (U = 1.7 eV on Mn)", "starting_structure": "a calculated one from the Alexandria database"}, "ground_state": {"method": "r²SCAN+U", "program": "our DFT code", "energy_above_hull_meV_per_atom": 34, "magnetic_order": "antiferromagnetic"}, "notes_on_the_results": {"notes": ["The highest energy at which Ba 5p holds most of the states is −10.26 eV, and the next band begins 4.15 eV above that.", "The remaining notes are on the crystal's structure and ground state.", "The crystal's relaxation began in space group P-3m1 with 15 atoms in the primitive cell, and didn't keep that symmetry.", "Against the structure on which the magnetic orders were first compared, the lowest one's relaxation strains the crystal by up to 3.3% and shifts atoms by up to 0.09 Å."]}, "run_times": {"this_property": ["Our DFT code, r²SCAN+U single point with density of states, 2 runs (30 atoms, 90 k-points, 480-point k-mesh for the density of states, spin-polarised): 3.5 to 5.1 min each on 16 vCPUs (AMD EPYC).", "Of these, the runs added for the analysis of the shells (methods run: r²SCAN+U) used 82 vCPU-minutes.", "Of these, the runs added for the analysis of the band edges (methods run: r²SCAN+U) used 57 vCPU-minutes.", "A calculation may also rest on runs that weren't added for it."]}}